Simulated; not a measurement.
{"formula": "Rb2SmTmO4", "space_group": "P2/m", "property": "relaxed structure and formation energy", "method": {"name": "r²SCAN", "program": "our DFT code", "known_error": "On compounds of trivalent lanthanides with 4f in the core in our tests, it missed measured volumes by 1.5% and five formation enthalpies by 0.1 eV per atom on average. Its competing phases and elements may have used any of our builds. Put on one zero, their energies agreed within 0.13 meV per atom in nine of ten, but about one magnetic run in fifty ended in another state."}, "notes": ["A learned potential took the relaxation's first steps, and DFT finished it. No distortion of lower symmetry was looked for, except any that an order of spins or orbitals brings, so the crystal may be unstable against one.", "The hull is built from a list of measured and predicted phases of these elements, in the same method. Most of those were relaxed by a learned potential and then loosely by DFT, which in a few left the potential's cell as it was.", "A label such as Rb1 counts that element's sites, in the structure's order.", "Our list of phases has no other structure of this formula, so none was compared.", "Sm and Tm are calculated as trivalent, with their 4f electrons held in the core, so those moments and levels are left out. Their PAW files are pslibrary's, regenerated with an added f projector that was set by agreement with VASP.", "The gap in r²SCAN is usually too narrow, unless a real 4f level lies inside it."], "values": {"formation_energy_eV_per_atom": -2.939, "energy_above_hull_meV_per_atom": 11, "band_gap_eV": 3.88, "gap_is_direct": false, "least_direct_gap_eV": 3.93, "density_g_per_cm3": 6.67, "volume_Å3_per_atom": 17.26, "magnetic_order_without_4f_moments": "none", "dimensions_of_bonding": 3, "is_polar": false, "nearest_neighbours_Å": {"Tm–O": 2.27, "Sm–O": 2.36, "Rb–O": 2.89}, "neighbours": {"Rb1": "6 O (4 at 2.95 and 2 at 2.96 Å)", "Rb2": "6 O at 2.89 Å", "Sm": "6 O (4 at 2.36 and 2 at 2.37 Å) [SmO₆ octahedron, angles 81 to 99°]", "Tm": "6 O (2 at 2.27 and 4 at 2.30 Å) [TmO₆ octahedron, angles 81 to 99°]", "O1": "1 Tm at 2.27 Å, 2 Sm at 2.36 Å and 3 Rb (2 at 2.89 and 1 at 2.96 Å)", "O2": "2 Tm at 2.30 Å, 1 Sm at 2.37 Å and 3 Rb (1 at 2.89 and 2 at 2.95 Å)"}, "shortest_distances_of_other_pairs_Å": {"Rb–Rb": 3.5, "Sm–Sm": 3.5, "Tm–Tm": 3.5, "Sm–Tm": 3.5, "Rb–Sm": 3.83, "Rb–Tm": 3.83}, "lowest_mixture_of_other_formulas": [{"formula": "RbSmO2", "space_group": "R-3m", "share_of_atoms": 0.5, "formation_energy_eV_per_atom": -2.862, "structure_is_from": "the Materials Project"}, {"formula": "RbTmO2", "space_group": "R-3m", "share_of_atoms": 0.5, "formation_energy_eV_per_atom": -3.037, "structure_is_from": "the Materials Project"}], "energy_above_that_mixture_meV_per_atom": 11}, "structure": {"cell": {"a": 6.062, "b": 3.497, "c": 6.82, "beta": 107.22}, "sites": [["Rb", "1a", 0, 0, 0], ["Rb", "1e", 0.5, 0.5, 0], ["Sm", "1f", 0, 0.5, 0.5], ["Tm", "1g", 0.5, 0, 0.5], ["O", "2m", 0.2364, 0, 0.6776], ["O", "2n", 0.2844, 0.5, 0.3249]], "relaxed_in": "r²SCAN", "before_relaxation": {"source": "a calculated one from the Alexandria database", "space_group": "P2/m", "cell": {"a": 6.12, "b": 3.533, "c": 6.877, "beta": 107.22}, "sites": [["Rb", "1a", 0, 0, 0], ["Rb", "1e", 0.5, 0.5, 0], ["Sm", "1f", 0, 0.5, 0.5], ["Tm", "1g", 0.5, 0, 0.5], ["O", "2m", 0.2354, 0, 0.6768], ["O", "2n", 0.2838, 0.5, 0.3251]]}}, "notes_on_the_results": {"notes": ["Through its 6 O, Sm shares edges with 2 Sm and 4 Tm. Through its 6 O, Tm shares edges with 4 Sm and 2 Tm. That count leaves out Rb.", "The formation energy is relative to bcc Rb, rhombohedral Sm, hcp Tm (taken without spin, though weak 5d moments would lower that metal by about 25 meV per atom in r²SCAN with 4f frozen) and O₂ molecules.", "Holding 4f in the core leaves false steps in formation energy from one lanthanide to the next. In our tests against measurement, and relative to La₂O₃, the sesquioxides in plain r²SCAN are bound too weakly by 0.4 eV for each Pr, 0.25 for Nd and 0.1 for Sm, and too strongly by up to 0.1 for Tb to Er and 0.2 for Tm. Gd's and Lu's, with 4f in the valence, are 0.15 and 0.2 too weak on that scale. The steps are smaller in alloys. The energy above the hull mostly cancels these steps. A frozen 4f shell overstates the lanthanides' contraction. In our r²SCAN tests against measured cells, insulators' volumes were typically 2% too large with Pr or Nd and 1 to 2% too small with Dy to Tm, against 0.5% too large with Y, La or Lu. Sm's empty 4f level may really lie below the conduction band, and narrow the gap. Tm's empty 4f level may really lie below the conduction band, and narrow the gap.", "No moments survive from a start with parallel spins.", "The band gap is indirect, from Γ to the zone-boundary point k = (0.5, 0.5, −0.5). The least direct gap lies at the zone-boundary point k = (0.5, 0.5, −0.5). Here k is in the reciprocal axes of the conventional cell."]}, "run_times": {"relaxation_and_ground_state": ["The learned potential PET-OMat, first guess at the structure, which DFT may not use (8 atoms): 11 s on 4 vCPUs (AMD EPYC).", "Our DFT code, r²SCAN single point, 2 runs (8 atoms): 10 s (72 k-points, spin-polarised) and 11 s (270 k-points) on 4 vCPUs (Intel Xeon).", "Our DFT code, r²SCAN relaxation (8 atoms, 72 k-points, 5 steps): 15 s on 4 vCPUs (Intel Xeon).", "Our DFT code, r²SCAN single point with band energies, 3 runs (8 atoms, 72 k-points): from 11 s (bands at 37 k-points) to 17 s (bands at 133 k-points) on 4 vCPUs (Intel Xeon), summing to 40 s.", "Together these used 5.8 vCPU-minutes."]}}